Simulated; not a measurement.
{"formula": "CdSb2H4F16", "space_group": "P-1", "property": "band gap", "method": {"name": "HSE06, without phonons or spin–orbit coupling, but for the values that name the coupling", "program": "dft"}, "notes": ["The change that spin–orbit coupling makes to the gap is from HSE06 made self-consistent with it.", "Coordinates of k are in the reciprocal axes of the conventional cell."], "values": {"band_gap_eV": 6.98, "gap_type": "indirect", "valence_top_at": "zone-boundary point k = (0, 0, 0.5)", "conduction_bottom_at": "Γ", "least_direct_gap_eV": 7.03, "least_direct_gap_at": "Γ", "band_gap_with_spin_orbit_eV": 6.99, "least_direct_gap_with_spin_orbit_eV": 7.03}, "structure": {"cell": {"a": 5.136, "b": 5.839, "c": 9.283, "alpha": 96.21, "beta": 93.19, "gamma": 91.55}, "sites": [["Cd", "1a", 0, 0, 0], ["Sb", "2i", 0.4499, 0.6887, 0.7345], ["H", "2i", 0.0359, 0.7656, 0.4676], ["H", "2i", 0.0974, 0.7827, 0.2501], ["F", "2i", 0.0481, 0.1894, 0.6189], ["F", "2i", 0.1701, 0.7767, 0.1546], ["F", "2i", 0.1317, 0.6798, 0.617], ["F", "2i", 0.2413, 0.2785, 0.1351], ["F", "2i", 0.2874, 0.5146, 0.8639], ["F", "2i", 0.3254, 0.957, 0.8502], ["F", "2i", 0.3934, 0.1105, 0.3801], ["F", "2i", 0.4187, 0.5717, 0.3681]], "relaxed_in": "r²SCAN+rVV10", "starting_structure": "a guess, made by putting other elements into another crystal's structure, and relaxing or resizing it with learned potentials"}, "ground_state": {"method": "r²SCAN+rVV10", "program": "dft", "energy_above_hull_meV_per_atom": 0, "band_gap_eV": 5.45, "band_gap_with_spin_orbit_eV": 5.45, "magnetic_order": "none"}, "notes_on_the_results": {"on_the_method": {"known_error": "In our tests on 19 halides to which it gave over 6 eV, HSE06 was 2 eV narrower than the measured gap on average."}}, "run_times": {"this_property": ["HSE06 single point with band energies, 2 runs (23 atoms): 17 s (18 k-points, bands at 1 k-point) and 33 s (24 k-points, bands at 4 k-points) on 16 vCPUs (Intel Xeon).", "HSE06+SOC single point with band energies (23 atoms, 18 k-points, bands at 1 k-point): 70 s on 32 vCPUs (Intel Xeon).", "Together these used 51 vCPU-minutes."]}}